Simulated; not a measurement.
{"formula": "La4Si2O7Se3", "space_group": "I4_1/amd", "property": "band gap under pressure", "method": {"name": "r²SCAN, from cells of slightly less and more volume with the shape and atoms relaxed, at 0 K", "program": "dft", "known_error": "In our tests of r²SCAN on nine mostly stiff crystals without moments, the gap's dE/d ln V was on average 1.0 eV from the measured one and its dE/dP 7 meV per GPa, though a soft crystal's error per GPa can be many times that."}, "notes": ["The remaining notes are on the crystal's structure and ground state.", "The gap in r²SCAN is typically 20 to 30% too narrow, by our tests."], "values": {"gap_slope_with_pressure_meV_per_GPa": 18.7, "gap_slope_with_log_volume_eV": -1.97, "least_direct_gap_slope_with_log_volume_eV": -1.88, "hydrostatic_bulk_modulus_GPa": 105}, "structure": {"origin_choice": 2, "cell": {"a": 12.307, "c": 14.75}, "sites": [["La", "16g", 0.1719, 0.4219, 0.875], ["La", "16h", 0, 0.0094, 0.3343], ["Si", "16h", 0, 0.1266, 0.0944], ["O", "8e", 0, 0.25, 0.1376], ["O", "16h", 0, 0.0274, 0.1698], ["O", "32i", 0.1155, 0.1098, 0.0421], ["Se", "4a", 0, 0.75, 0.125], ["Se", "4b", 0, 0.25, 0.375], ["Se", "16f", 0.3529, 0, 0]], "relaxed_in": "r²SCAN", "starting_structure": "a calculated one from the Materials Project"}, "ground_state": {"method": "r²SCAN", "program": "dft", "energy_above_hull_meV_per_atom": 0, "band_gap_eV": 2.71, "magnetic_order": "none"}, "notes_on_the_results": {"notes": ["With 2% less and more volume (steps of 0.02 in ln V), and the shape and atoms relaxed, the pressure changes by +2.20 and −2.01 GPa, which is a bulk modulus of 105 GPa. Each 1% of volume changes a by 0.32% and c by 0.37%.", "The r²SCAN gap changes by +37 meV when squeezed and by −41 meV when stretched, so dE/d ln V is −1.97 eV and dE/dP is 18.7 meV per GPa.", "The least direct gap changes by +35 meV when squeezed and by −40 meV when stretched, so its dE/d ln V is −1.88 eV and its dE/dP is 17.8 meV per GPa."]}, "run_times": {"this_property": ["r²SCAN relaxation in a fixed cell, 5 runs (64 atoms, 45 k-points): from 37 s (2 steps) to 65 s (5 steps) on 16 vCPUs (AMD EPYC), summing to 3.8 min.", "r²SCAN single point with band energies, 3 runs (64 atoms, 2×2×2 k-mesh, bands at 11 k-points): 20 to 27 s each on 16 vCPUs (AMD EPYC), summing to 70 s.", "Together these used 80 vCPU-minutes."]}}